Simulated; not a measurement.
{"formula": "CsMo2O3(PO4)2", "space_group": "P2_1/c", "property": "refractive index and optical absorption", "method": {"name": "r²SCAN+U by independent particles, moved to HSE06's gap, without excitons, local fields, phonons or spin–orbit coupling", "program": "dft", "known_error": "We have no test on magnets, and in our tests on 54 other crystals with direct gaps over 1.2 eV, it missed the refractive index measured below the gap by 3% on average."}, "notes": ["Those differ slightly, which adds to the error of any difference between the runs, and can by itself fail a check.", "In a magnet one shift for all transitions is crude, and those within an ion's own shell, which colour many such crystals, are missing.", "The onsets share the error of HSE06's gap. In our one test on a magnet of a 4d or 5d metal HSE06's gap was about 2 eV wider than the measured one, and in 44 magnetic insulators of 3d metals it missed by 0.7 eV on average.", "Coordinates of k are in the reciprocal axes of the conventional cell.", "The remaining notes are on the crystal's structure and ground state.", "The gap in r²SCAN+U may be too narrow, but a U on Mo or W can also open a gap in a crystal that is really a metal.", "r²SCAN+U can choose the wrong magnetic order, or give one to a crystal that really has none.", "A U can give moments to a compound with one d electron that really has none, as it does the metal SrVO₃, and VO₂, whose ions really pair."], "caution": "Some of these results are doubtful; see the notes after them.", "structure": {"cell": {"a": 10.187, "b": 8.762, "c": 11.586, "beta": 104.15}, "sites": [["Cs", "4e", 0.0933, 0.232, 0.0726], ["Mo", "4e", 0.1977, 0.728, 0.2249], ["Mo", "4e", 0.382, 0.2424, 0.8867], ["P", "4e", 0.2954, 0.5844, 0.9888], ["P", "4e", 0.4781, 0.0788, 0.1655], ["O", "4e", 0.0504, 0.6381, 0.2258], ["O", "4e", 0.1594, 0.6138, 0.6381], ["O", "4e", 0.2086, 0.6718, 0.8797], ["O", "4e", 0.2174, 0.5972, 0.0874], ["O", "4e", 0.2346, 0.1566, 0.8214], ["O", "4e", 0.2948, 0.0855, 0.4602], ["O", "4e", 0.384, 0.6606, 0.2991], ["O", "4e", 0.3891, 0.1199, 0.25], ["O", "4e", 0.403, 0.124, 0.0401], ["O", "4e", 0.4347, 0.6525, 0.026], ["O", "4e", 0.4997, 0.5941, 0.6745]], "relaxed_in": "r²SCAN+U (U = 2.7 eV on Mo)", "starting_structure": "a measured one from the Crystallography Open Database"}, "values": {"refractive_index_at_long_wavelengths": 1.85, "electronic_permittivity": 3.42, "refractive_index_at_589_nm": 1.91, "refractive_index_at_589_nm_by_polarisation": {"at 21° from c": 1.87, "along b": 1.89, "at 35° from a": 1.96}, "birefringence_at_long_wavelengths": 0.088, "birefringence_at_589_nm": 0.097, "abbe_number": null, "onset_of_direct_absorption_at_1_per_μm_eV": 3.0, "onset_above_band_gap_eV": 0.51, "onset_of_direct_absorption_at_10_per_μm_eV": 4.11, "direct_absorption_at_589_nm_per_μm": 0, "efficiency_of_an_ideal_solar_cell_0.5_μm_thick_by_direct_absorption_percent": 4.1}, "ground_state": {"method": "r²SCAN+U", "program": "dft", "energy_above_hull_meV_per_atom": 0, "magnetic_order": "antiferromagnetic"}, "notes_on_the_results": {"notes": ["Every transition is moved up by 0.37 eV, which makes the least direct gap 2.49 eV, as in HSE06. That is also its band gap.", "The transition across r²SCAN+U's least direct gap, at the zone-boundary point k = (0.5, 0, 0), is forbidden or nearly so: its Kane energy 2|p|²/m is under 0.01 eV. No transition at that point up to 3.0 eV higher has a mean Kane energy of 1 eV.", "Direct absorption that is under 1 per μm, but can still matter in a thick piece, begins at the least direct gap of 2.49 eV.", "Some polarisation reaches 1 per μm at 2.96 eV, but from 3.24 to 3.66 eV none does, and only at 3.81 eV do they all. The first polarisation lies along b and the last nearly perpendicular to the bc plane, 90° apart. In between, the strongest absorption falls back to 0.00 per μm, at 3.47 eV.", "Up to 9 eV, the mean ε₂, smoothed by 0.1 eV, has 5 peaks, of which the lowest in energy and the most prominent are 2.9 at 4.6 eV, 2.3 at 5.2 eV, 3.4 at 6.6 eV and 2.2 at 7.3 eV.", "The mean index rises by 0.0565 from 656 to 486 nm, for an Abbe number of 16.1, which doesn't count, since the crystal absorbs at or near those wavelengths.", "Sunlight (AM1.5G) offers 6.4 mA/cm² above the band gap of 2.49 eV, of which a film 500 nm thick on a mirror, with no reflection at its front, absorbs 2.1. With only the radiative loss of a perfect absorber with that gap, a film's efficiency would be 4.1%.", "A weaker band lies below the main absorption, and the onset at 1 per μm may be either's.", "HSE06 can hold up moments and open a false gap in a compound of a 4d or 5d metal that is really a metal, as many ruthenates and molybdates are."]}, "run_times": {"this_property": ["HSE06 single point with band energies (64 atoms, 6 k-points, bands at 7 k-points, spin-polarised): 4.6 min on 32 vCPUs (AMD EPYC).", "PBEsol+U single point (64 atoms, 4 k-points, spin-polarised): 31 s on 16 vCPUs (Intel Xeon).", "PBEsol+U single point (64 atoms, 4 k-points, spin-polarised): 30 s on 4 vCPUs (Intel Xeon 6975P-C).", "PBEsol+U search for the lowest filling of the orbitals (64 atoms, 4 k-points, spin-polarised, light settings): 7 s on one H100 GPU.", "HSE06 single point with band energies (64 atoms, 6 k-points, bands at 7 k-points, spin-polarised): 21 min on 32 vCPUs (AMD EPYC).", "r²SCAN+U single point with independent-particle optics (64 atoms, 48 k-points, 472 bands, k·p interpolation between the k-points, spin-polarised): 8.2 min on 16 vCPUs (AMD EPYC).", "r²SCAN+U single point with independent-particle optics (64 atoms, 48 k-points, 1 k-point for the optics, 133 empty bands, spin-polarised): 7.6 min on 16 vCPUs (AMD EPYC).", "Together these used 18 vCPU-hours and 7 s of an H100."]}}